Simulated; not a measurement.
{"property": "capture of carriers at a defect's level", "host": "4H-SiC", "formula": "SiC", "space_group": "P6_3mc", "defect": "Mg on a site of Si next to an interstitial C", "symbol": "Mg_Si–C_i", "level": "(+2/+1)", "lies_on": "the quasi-cubic site of Si", "method": "Every value is calculated by DFT, and not measured, in our plane-wave PAW DFT code. Each is under its method's name: the screened hybrid HSE06; DD-r²SCAN, which is r²SCAN with a share of 1/ε∞ = 0.151 of unscreened exact exchange; the middle-range hybrid HISS; or plain r²SCAN, whose gap is too narrow. The cell has 160 sites, on r²SCAN's lattice, with a shifted 2×2×2 k-mesh and smooth cutoffs centred on 390 eV (HSE06, DD-r²SCAN, HISS and r²SCAN). Each charge's start came from a search of many sites, shapes and spins in r²SCAN and HSE06, on an earlier build. HSE06 relaxed those starts. To find two states that a downhill path joins, one charge's structure is then given the other charge and relaxed. Each method relaxed both states at those spins, and followed each along the line through the minima, with closed shells kept unpolarised. Lower electronic states were searched for at both minima's structures, and not at the other points. The points take a looser SCF tolerance than the default, which moved a test's energy by under 0.2 meV. Where the carrier leaves its orbital on the defect, the difference of the two curves is extended as a straight line. Levels have Kumagai and Oba's correction (Phys. Rev. B 89, 195205), and count from that method's own band edges. The ions beyond the cell are added, as a second vibration that a point charge displaces, to the relaxation energies, Huang–Rhys factors, light, barriers and cross-sections. Cross-sections follow Alkauskas, Yan and Van de Walle (Phys. Rev. B 90, 075202), on each method's anharmonic curves. All take HSE06's electron–phonon coupling with the bands within 26 meV of the edge, uncorrected for the cell's charge, and a point charge's Sommerfeld factor at HSE06's harmonic mean mass. That analysis is by our own code. There is no spin–orbit coupling, dispersion term, vibrational entropy or narrowing of the gap by vibrations.", "lab_check": {"result": "This kind missed most of the marks that were set before it was compared with measurements. Only its levels passed. The figures are HSE06's, mostly for Si, Ge and GaN, and no gate oxide or silicon nitride was checked.", "levels": "Passed in HSE06 and DD-r²SCAN, and missed in the other two. 55 of 57 were found, and missed by 0.13 eV on average (10% of the gap), and by up to 0.67. DD-r²SCAN's missed by 0.13, HISS's by 0.18 and r²SCAN's by 0.28. Differences within a host missed by 0.14 eV, which is 90% of their mean size, though those over 0.2 eV had the right sign in 93% of pairs. The only three in oxides (Ga₂O₃ and ZnO) were all about 0.4 eV too shallow (34 to 71% of their depth). HSE06's gaps of GaN and AlN are 8% too narrow, and the other hybrids' 5 to 16% too wide. Oxides' gaps may be further off.", "relaxation_energies": "Missed. 20 were too large by 0.17 eV on average (53% of the measured mean), as an offset and not a factor, and the other hybrids' were larger still. In GaN about 0.07 eV of that comes from how the measured ones are defined. Changes within a host were good to 28%, and those over 0.1 eV had the right sign in 96% of pairs. Ten phonon energies were 37% too low, largely as they leave out the ions beyond the cell.", "light": "Missed. All 16 energies were too low, by 0.45 eV on average (17%; DD-r²SCAN's missed by 12% and HISS's by 11%) and by up to 1.3 in ZnO, though changes over 0.2 eV within a host all had the right sign. Ten widths in GaN were within 11% on average, but their order was unreliable.", "cross_sections": "Missed badly. 30 of 44 got a value. The 16 that release under three times their relaxation energy were off by a median factor of 10, and by up to 10⁵. The other 14 were off by a median factor of about 6,000, and by up to 10¹⁰ or more, nearly all too low, as were all 7 at attractive centres.", "barriers": "Missed. The cross-sections' own had a value for only 11, which missed by 0.02 eV on average, or as much as their size. Of the 16 classical barriers on the curves, 8 were under 0.1 eV, and the rest were 0.12 to 2.3 eV. So a high barrier or a small cross-section here doesn't show that the real capture is slow."}, "known_error": "A random sample, of 69 levels of 25 defects, was repeated in HSE06 in a cell about twice as large, at one k-point. In gaps over 2 eV the levels moved by 0.3% of the gap on average, the relaxation energies by 1.5% of their mean and the barriers by 5% of theirs. In narrower gaps those were 1.3%, 7% and 27%, the last mostly in a few cases. Cross-sections typically moved under twofold, but at worst by over 10⁵ (in Ge). By the later, fuller set of those repeats, about one in nine distances between the minima, and one in seven Huang–Rhys factors, moved by 10% or more. Searching 26 crossings in all coordinates changed their barriers by about 20% of their mean, and lowered 5 by over 0.1 eV. In a small cell, VASP's HSE06 repeated 172 sums of the two relaxation energies to 0.3% of their mean in the wider gaps, and to 0.5% in the narrower. In one more it ended in another electronic state, and was 55% higher. A barrier that rests on an extended curve is rough. Searching 61 defects again, with three times the random moves, found a lower state at 7 of their 183 stable charges (4%).", "definitions": "Q is the mass-weighted distance along the straight line from the higher charge's minimum (x = 0) to the lower's (x = 1). A charge's relaxation energy is its energy at the other's structure above its own minimum. Its phonon energy is from the cell's curvature along Q about that minimum, and its Huang–Rhys factor counts the phonons in its relaxation. A barrier on the curves is the least classical energy at which the two states meet, with the carrier at its band's edge. Tunnelling or a crossing off the line can make a real activation energy far lower, and a repulsive centre's field adds to it. Marcus's is (released − λ)²/4λ, for the mean relaxation energy λ, where the two are within twofold. A capture is inverted if it releases more than the final charge's relaxation energy. Light's energies are vertical ones, between the level and that band's edge. They're given where they lie in the gap and both charges keep the carrier on the defect, and don't show that it glows. A width is at half height, for a Gaussian. It takes one vibration along the line for all those in the cell, and so is narrower than they would give wherever soft and stiff ones both take part. A cross-section is for direct capture by many phonons alone, into one final structure, and is the coefficient over √(3kT/m), with the density-of-states mass. It leaves out capture through excited or hydrogen-like states, other vibrations, Auger capture and light, so a real one can be far larger. The carrier is taken to be in its band, though many oxides trap holes by themselves. A host's atom between the sites, with an empty site beside it, has sometimes just swung aside by about 1 Å, with its bonds whole. A small v is a vacancy.", "notes_with_values_in_HSE06_unless_they_name_another_method": ["Some of these results are doubtful; see the notes after them."], "band_gap_eV": {"HSE06": 3.14, "DD-r²SCAN": 3.5, "HISS": 3.68, "r²SCAN": 2.61}, "level_above_valence_band_eV": {"HSE06": 1.0, "DD-r²SCAN": 1.08, "HISS": 1.23, "r²SCAN": 0.61}, "distance_between_the_minima_u½Å": {"HSE06": 1.31, "DD-r²SCAN": 1.34, "HISS": 1.64, "r²SCAN": 1.23}, "longest_move_of_an_atom_Å": {"HSE06": 0.16, "DD-r²SCAN": 0.16, "HISS": 0.2, "r²SCAN": 0.16}, "part_of_each_relaxation_energy_from_ions_beyond_the_cell_eV": 0.09, "states": [{"charge": 2, "net_spin_μB": 0, "structure_in_HSE06": "One Mg lies 0.92 Å from a 4-fold site of Si, with 5 C at 1.95 to 2.28 Å and 2 Si at 2.50 Å. One C lies between the sites, with 2 C at 1.32 to 1.33 Å and 1 Mg at 2.04 Å. Those two atoms are 2.04 Å apart.", "relaxation_energy_eV": {"HSE06": 0.55, "DD-r²SCAN": 0.56, "HISS": 0.68, "r²SCAN": 0.45}, "phonon_energy_meV": {"HSE06": 49, "DD-r²SCAN": 49, "HISS": 44, "r²SCAN": 47}, "Huang_Rhys_factor": {"HSE06": 10.0, "DD-r²SCAN": 10.0, "HISS": 14.0, "r²SCAN": 8.3}}, {"charge": 1, "net_spin_μB": 1, "structure_in_HSE06": "One Mg lies between the sites, with 5 C at 1.95 to 2.30 Å and 2 Si at 2.46 to 2.47 Å. One C lies between the sites, with 2 C at 1.38 to 1.40 Å and 1 Mg at 1.96 Å. Those two atoms are 1.96 Å apart.", "relaxation_energy_eV": {"HSE06": 0.52, "DD-r²SCAN": 0.53, "HISS": 0.64, "r²SCAN": 0.46}, "phonon_energy_meV": {"HSE06": 49, "DD-r²SCAN": 49, "HISS": 47, "r²SCAN": 48}, "Huang_Rhys_factor": {"HSE06": 9.5, "DD-r²SCAN": 9.9, "HISS": 13.0, "r²SCAN": 8.5}}], "electron_capture": {"reaction": "Mg_Si–C_i(+2) + e⁻ → Mg_Si–C_i(+1)", "centre": "attractive", "energy_released_eV": {"HSE06": 2.14, "DD-r²SCAN": 2.42, "HISS": 2.45, "r²SCAN": 2.0}, "barrier_on_the_curves_eV": {"HSE06": "not found, as too few points count", "DD-r²SCAN": "not found, as too few points count", "HISS": "not found, as too few points count", "r²SCAN": "not found, as too few points count"}, "Marcus's_barrier_eV": {"HSE06": 1.21, "DD-r²SCAN": 1.62, "HISS": 1.21, "r²SCAN": 1.32}, "emitted_light_eV": {"HSE06": 1.63, "DD-r²SCAN": 1.89, "HISS": 1.81, "r²SCAN": 1.54}, "its_width_at_0_K_eV": {"HSE06": 0.38, "DD-r²SCAN": 0.39, "HISS": 0.39, "r²SCAN": 0.37}, "absorbed_light_that_frees_the_carrier_eV": {"HSE06": 2.69, "DD-r²SCAN": 2.98, "HISS": 3.13, "r²SCAN": 2.45}, "no_cross_section": "The curves give none."}, "hole_capture": {"reaction": "Mg_Si–C_i(+1) + h⁺ → Mg_Si–C_i(+2)", "centre": "repulsive", "energy_released_eV": {"HSE06": 1.0, "DD-r²SCAN": 1.08, "HISS": 1.23, "r²SCAN": 0.61}, "barrier_on_the_curves_eV": {"r²SCAN": 0.02}, "Marcus's_barrier_eV": {"HSE06": 0.1, "DD-r²SCAN": 0.13, "HISS": 0.12, "r²SCAN": 0.01}, "emitted_light_eV": {"HSE06": 0.45, "DD-r²SCAN": 0.52, "HISS": 0.55, "r²SCAN": 0.16}, "its_width_at_0_K_eV": {"DD-r²SCAN": 0.4, "HISS": 0.43}, "absorbed_light_that_frees_the_carrier_eV": {"HSE06": 1.51, "DD-r²SCAN": 1.61, "HISS": 1.87, "r²SCAN": 1.07}, "direct_multiphonon_cross_section_at_300_K_cm²": {"HSE06": 5.9e-19, "DD-r²SCAN": 2.7e-19, "HISS": 3.6e-19, "r²SCAN": 3.5e-18}, "its_range_among_the_hybrids_in_decades": 0.3, "in_HSE06": {"coupling_eV_per_u½Å": 0.017, "coupling_taken_at": "Mg_Si–C_i(+2)", "Sommerfeld_factor_at_300_K": 0.0028, "coefficient_at_300_K_cm³_per_s": 5.3e-12, "cross_section_cm²": {"150 K": 7.7e-20, "450 K": 1.8e-18}, "its_activation_energy_near_300_K_eV": 0.07}}, "agreement_between_methods": {"the_level_lies": {"in the gap's lower half": "HSE06, DD-r²SCAN, HISS and r²SCAN"}, "the_electron's_capture_is": {"inverted": "HSE06, DD-r²SCAN, HISS and r²SCAN"}, "the_hole's_capture_is": {"inverted": "HSE06, DD-r²SCAN, HISS and r²SCAN"}, "range_of_λ_among_the_hybrids_as_percent_of_its_mean": 22}, "atoms_in_HSE06": {"orbital_that_takes_the_carrier": "By Löwdin's projections at x = 0.5 and one k-point, which can make like atoms differ, it has 37% on C1 (mostly p), 10% on Si3 (mostly p), 8% on C2 (mostly p), 7% on Si4 (mostly p) and 6% on C3 (mostly p), and 5% on the half of the atoms that is furthest from the defect.", "bonds_and_near_distances_that_change_most_Å_from_+2_to_+1": ["Si3–C3 2.354 → 2.152", "C2–Si1 2.017 → 1.929", "C3–Mg1 2.225 → 2.304", "Mg1–C1 2.042 → 1.963", "C3–C1 1.333 → 1.397", "Si2–C2 2.015 → 1.953"], "columns": "atom | place at x = 0, in Å from the defect's middle | move to x = 1, in Å | moments at x = 0 and 1, in μB | Bader charges likewise", "nearest_atoms": ["C1 | -0.57 0.33 0.78 | 0.11 -0.05 -0.11 | 0.00 0.38 | -0.62 -0.49", "Mg1 | 0.57 -0.33 -0.78 | 0.06 -0.02 -0.06 | 0.00 0.05 | 1.64 1.63", "C2 | 0.07 -0.04 1.87 | -0.03 -0.01 0.04 | 0.00 0.08 | -1.22 -1.60", "C3 | -1.30 0.75 -0.26 | -0.03 0.00 -0.07 | 0.00 0.07 | -1.25 -1.63", "C4 | 2.04 0.95 -0.71 | 0.03 0.01 -0.02 | 0.00 0.02 | -2.88 -2.86", "C5 | 0.20 -2.24 -0.71 | 0.00 -0.01 -0.01 | 0.00 0.01 | -2.88 -2.85", "C6 | 0.26 -0.15 -3.03 | 0.01 0.00 -0.01 | 0.00 0.02 | -2.84 -2.85", "Si1 | -1.49 -1.09 2.61 | 0.04 0.04 0.00 | 0.00 0.03 | 2.83 2.85", "Si2 | 0.20 1.83 2.61 | -0.02 -0.06 -0.01 | 0.00 0.02 | 2.83 2.84", "Si3 | -1.30 0.75 -2.61 | 0.02 0.00 0.13 | 0.00 0.05 | 2.71 2.71", "Si4 | 1.78 -1.02 2.52 | -0.04 0.03 -0.03 | 0.00 0.05 | 2.81 2.78"]}, "curves_in_HSE06": {"columns": "x | Q in u½Å | the cell's energy in eV above its own minimum, of Mg_Si–C_i(+2) | of Mg_Si–C_i(+1). Brackets mark a point that the curve leaves out, as one charge's electrons are changing their state there or before it, and a dash one that wasn't obtained.", "points": ["-2.29 | -2.99 | 2.590 | –", "-1.66 | -2.18 | 1.392 | (2.565)", "-1.09 | -1.42 | 0.599 | 1.647", "-0.54 | -0.70 | 0.145 | 0.944", "0.00 | 0.00 | 0.000 | 0.429", "0.25 | 0.33 | 0.031 | 0.250", "0.50 | 0.65 | 0.121 | 0.115", "0.75 | 0.98 | 0.266 | 0.030", "1.00 | 1.31 | 0.462 | 0.000", "1.55 | 2.03 | 1.049 | 0.156", "2.06 | 2.70 | 1.802 | 0.619", "2.57 | 3.36 | 2.796 | 1.418", "3.07 | 4.03 | (4.161) | 2.635"]}, "host_crystal": {"primitive_cell_Å": ["3.0779 0.0000 0.0000", "-1.5390 2.6655 0.0000", "0.0000 0.0000 10.0772"], "supercell_matrix": [[0, 4, 0], [2, -1, -1], [-5, -2, 0]], "nearest_image_Å": 12.3, "means_over_directions_in_r²SCAN": {"optical_permittivity": 6.64, "static_permittivity": 10.0, "mean_longitudinal_optical_phonon_meV": 121}, "masses_of_one_band_and_valley_in_HSE06": {"electron": {"density_of_states": 0.35, "harmonic_mean": 0.34}, "hole": {"density_of_states": 1.6, "harmonic_mean": 0.68}}}, "notes_on_the_results": {"notes_with_values_in_HSE06_unless_they_name_another_method": ["The search for starts, in HSE06 or r²SCAN, met a state well under its own lowest Mg_Si–C_i(+2), at this charge or another, in which the host had rearranged further or another defect had formed. That state wasn't taken as a start.", "This Mg_Si–C_i(+1) lies 0.19 eV above the lowest that was found at that charge, and so is metastable. The level between the two charges' lowest states is at 0.81 eV from the valence band's edge."]}, "run_times": ["HSE06 relaxation and search for lower electronic states in our DFT code, 4 runs (161 atoms): 22 to 35 s each on one H100.", "HSE06 in our DFT code: both charges' relaxations, the points of both curves, and the searches for lower electronic states (161 atoms): 180 s on one H100.", "HSE06 relaxation of the perfect supercell, and band edges in the primitive cell, in our DFT code (160 atoms): 12 s on one H200.", "HSE06 electron–phonon couplings with the band edges in our DFT code (161 atoms): 113 s on one H100.", "DD-r²SCAN in our DFT code: both charges' relaxations, the points of both curves, and the searches for lower electronic states (161 atoms): 196 s on one H100.", "DD-r²SCAN relaxation of the perfect supercell, and band edges in the primitive cell, in our DFT code (160 atoms): 15 s on one H100.", "HISS in our DFT code: both charges' relaxations, the points of both curves, and the searches for lower electronic states (161 atoms): 209 s on one H100.", "HISS relaxation of the perfect supercell, and band edges in the primitive cell, in our DFT code (160 atoms): 33 s on one H200.", "r²SCAN in our DFT code: both charges' relaxations, the points of both curves, and the searches for lower electronic states (161 atoms): 969 s on 32 vCPUs (AMD EPYC 9755).", "r²SCAN relaxation of the perfect supercell, and band edges in the primitive cell, in our DFT code (160 atoms): 17 s on 32 vCPUs (AMD EPYC)."]}